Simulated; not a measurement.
{"formula": "Cs3Na2InI6", "space_group": "C2/m", "property": "relaxed structure and formation energy", "method": {"name": "r²SCAN+rVV10", "program": "our DFT code"}, "notes": ["A learned potential took the relaxation's first steps, and DFT finished it. No distortion of lower symmetry was looked for, except any that an order of spins or orbitals brings, so the crystal may be unstable against one.", "The values with spin–orbit coupling rest on a further run, with no atom moved. All the others leave it out. In our tests on six compounds, our DFT code and VASP differed by 0.01 eV per atom on average in the coupling's effect on the formation energy.", "The hull is built from a list of measured and predicted phases of these elements, in the same method. Most of those were relaxed by a learned potential and then loosely by DFT, which in a few left the potential's cell as it was.", "A label such as Cs1 counts that element's sites, in the structure's order.", "The formation energy is relative to bcc Cs, bcc Na, fcc In and solid I₂.", "Our list of phases has no other structure of this formula, so none was compared.", "The gap of a halide in r²SCAN+rVV10 is typically 25 to 35% too narrow, by our tests."], "values": {"formation_energy_eV_per_atom": -1.417, "energy_above_hull_meV_per_atom": 62, "cohesive_energy_eV_per_atom": 2.75, "band_gap_eV": 3.05, "gap_is_direct": false, "least_direct_gap_eV": 3.13, "density_g_per_cm3": 4.07, "volume_Å3_per_atom": 44.96, "magnetic_order": "none", "formation_energy_with_spin_orbit_eV_per_atom": -1.403, "band_gap_with_spin_orbit_eV": 2.97, "least_direct_gap_with_spin_orbit_eV": 3.04, "dimensions_of_bonding": 3, "is_polar": false, "nearest_neighbours_Å": {"Na–I": 3.23, "In–I": 3.45, "Cs–I": 3.72}, "neighbours": {"Cs1": "6 I (4 at 3.72 and 2 at 3.78 Å) [CsI₆ octahedron, angles 80 to 100°]", "Cs2": "6 I (1 at 3.76, 3 at 3.81 and 2 at 3.83 Å) [CsI₆ octahedron, angles 79 to 99°]", "Na": "6 I (1 at 3.23, 1 at 3.28 and 4 at 3.33 Å) [NaI₆ octahedron, angles 84 to 96°]", "In": "6 I (4 at 3.45 and 2 at 3.51 Å) [InI₆ octahedron, angles 80 to 100°]", "I1": "2 Na at 3.33 Å, 1 In at 3.51 Å and 3 Cs (1 at 3.76 and 2 at 3.81 Å)", "I2": "3 Na (1 at 3.23 and 2 at 3.33 Å) and 3 Cs (1 at 3.78 and 2 at 3.83 Å)", "I3": "1 Na at 3.28 Å, 2 In at 3.45 Å and 3 Cs (2 at 3.72 and 1 at 3.81 Å)"}, "lowest_mixture_of_other_formulas": [{"formula": "CsI", "space_group": "Pm-3m", "share_of_atoms": 0.5, "formation_energy_eV_per_atom": -1.802, "structure_is_from": "the Materials Project"}, {"formula": "NaI", "space_group": "Fm-3m", "share_of_atoms": 0.333, "formation_energy_eV_per_atom": -1.472, "structure_is_from": "the Materials Project"}, {"formula": "InI", "space_group": "Cmcm", "share_of_atoms": 0.167, "formation_energy_eV_per_atom": -0.522, "structure_is_from": "the Materials Project"}], "energy_above_that_mixture_meV_per_atom": 62}, "structure": {"cell": {"a": 22.005, "b": 4.954, "c": 10.232, "beta": 104.69}, "sites": [["Cs", "2a", 0, 0, 0], ["Cs", "4i", 0.3389, 0, 0.6639], ["Na", "4i", 0.3283, 0, 0.1583], ["In", "2c", 0, 0, 0.5], ["I", "4i", 0.1642, 0, 0.6201], ["I", "4i", 0.1766, 0, 0.0615], ["I", "4i", 0.4823, 0, 0.2589]], "relaxed_in": "r²SCAN+rVV10", "before_relaxation": {"source": "a calculated one from the Alexandria database", "space_group": "C2/m", "cell": {"a": 22.409, "b": 5.116, "c": 10.372, "beta": 104.09}, "sites": [["Cs", "2a", 0, 0, 0], ["Cs", "4i", 0.3372, 0, 0.6649], ["Na", "4i", 0.3286, 0, 0.1599], ["In", "2c", 0, 0, 0.5], ["I", "4i", 0.1633, 0, 0.6162], ["I", "4i", 0.1768, 0, 0.0617], ["I", "4i", 0.4843, 0, 0.2596]]}}, "notes_on_the_results": {"notes": ["Through its 6 I, Na shares edges with 4 Na and 2 In. Through its 6 I, In shares edges with 4 Na and 2 In. That count leaves out Cs.", "No moments survive from a start with parallel spins.", "The band gap is indirect, from a point near k = (0, 0.24, 0) to the zone-boundary point k = (1, 0, −0.5). The least direct gap lies at the zone-boundary point k = (1, 0, −0.5). Here k is in the reciprocal axes of the conventional cell."], "on_the_method": {"known_error": "On compounds with a large volume per atom in our tests, it missed measured formation enthalpies by 0.06 eV per atom and volumes by 1.7% on average. Its competing phases and elements may have used any of our builds. Put on one zero, their energies agreed within 0.13 meV per atom in nine of ten, but about one magnetic run in fifty ended in another state."}}, "run_times": {"relaxation_and_ground_state": ["The learned potential PET-MAD, first guess at the structure, which DFT may not use (12 atoms): 10 s on 4 vCPUs (Intel Xeon).", "Our DFT code, r²SCAN+rVV10 single point, 2 runs (12 atoms): 11 s (15 k-points) and 37 s (20 k-points, spin-polarised) on 4 vCPUs (Intel Xeon).", "Our DFT code, r²SCAN+rVV10 relaxation, 2 runs (12 atoms): 10 s (80 k-points, 2 steps) and 21 s (20 k-points, 6 steps) on 16 vCPUs (Intel Xeon).", "Our DFT code, r²SCAN+rVV10 single point with band energies, 2 runs (12 atoms, 20 k-points): 9 s (bands at 29 k-points) and 24 s (bands at 63 k-points) on 16 vCPUs (Intel Xeon).", "Our DFT code, r²SCAN+rVV10+SOC single point with band energies (12 atoms, 15 k-points, bands at 11 k-points): 18 s on 16 vCPUs (Intel Xeon).", "Together these used 26 vCPU-minutes."]}}